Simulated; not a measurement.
{"property": "how strain changes a hop's barrier", "host": "fluorite-type CaF2", "formula": "CaF2", "defect": "an interstitial Hf", "symbol": "Hf_i", "method": "Plane-wave PAW DFT, in a supercell of 120 sites with one k-point away from Γ, Gaussian smearing of 0.01 eV and no symmetry, at 0 K and without vibrations, dispersion or spin–orbit coupling. The starts are the lowest form and the highest saddle of the lowest path for long-range travel that a search with elastic bands had found in r²SCAN, without strain and with an older build. r²SCAN relaxed the atoms to 0.005 eV/Å without strain, and to 0.01 at each strain of the series. The saddle, to twice those forces, came from a minimum-mode search that tested its curvature and order once but not its ends, and was mostly followed by relaxations across that mode and our own Newton steps along it. HSE06 and PBEsol each moved the atoms again, without strain. Each method has its own lattice and elastic constants, and its cutoff's middle is 570 eV in r²SCAN, 510 eV in HSE06 and 510 eV in PBEsol. Each relaxed cell was searched for lower electronic states, with an open shell's net spin held. A strained one starts from the unstrained structure and magnetic order, so another form may come lower under strain. Dipoles come from the stress less the perfect supercell's, averaged over the defect's own symmetry. Charged formation energies have Kumagai and Oba's correction, with r²SCAN's static permittivity and its slope in the strain. Their dipoles take the band edge's own slope, in place of the program's estimated offset. A barrier is a plain difference of energies.", "known_error": "This kind missed its check against measurements. The main methods missed five measured migration volumes, all small, by 93% of their mean size on average. Only one was in a host with a gap, germanium, where r²SCAN has the right sign but over twice the size. No saddle's anisotropy was checked. A migration volume can depend on the supercell's size, mostly in oxides and Ge. In r²SCAN a larger supercell changed 13 of 77 migration volumes by over 10% and 0.5 Å³, with a median of 19% among those. Ten of them were among the 32 in oxides, and two among the five in Ge.", "definitions": "Strain and stress are positive in tension. The conventional cell's a lies along x and its b in the plane of x and y, and tensors are listed as xx, yy, zz, yz, xz and xy. The elastic dipole is minus the formation energy's slope in the strain, with the atoms' chemical potentials fixed. The relaxation volume is that energy's slope in the pressure, where 1 Å³ is 6.24 meV/GPa. It's the crystal's change of volume at a fixed number of sites. An atom's listed neighbours are only its nearest, and may leave out bonds that are over about a tenth longer. A charged defect's values depend on where its electrons go, and have the Fermi level tied to the valence band's top unless they name the conduction band. Where a strain splits either edge, dipoles and slopes take its mean. The barrier is the saddle's energy over the lowest form's, which needn't lie beside it, and leaves out the defect's formation. The migration dipole is the saddle's less the mean over the lowest form's orientations, and a positive migration volume means that pressure raises the barrier. Under biaxial strain the crystal is a film on the named plane with a free face, and under uniaxial stress a bar along the named direction with free sides, both by linear elasticity. Slopes are for the printed orientation under each equivalent plane or direction. The series takes at each sign the one that lowers the energy most, as if the defect could turn, and does so for the form and the saddle separately, so it gives the easiest copy of this hop, which needn't be enough for long-range travel. The barrier's slopes hold only while a strain splits the lowest form's orientations by less than kT.", "notes": ["Another saddle on the path lay within 0.15 eV of this one, and could become the highest under strain.", "This charge needn't be the stable one at a given Fermi level.", "All the methods share a supercell and k-point that needn't have the host's symmetry. Where an unpaired electron has nearly equal orbitals to choose from, that can pick one or turn the dipole."], "host_crystal": {"space_group": "Fm-3m", "a_b_c_Å": {"r²SCAN": [5.438, 5.438, 5.438], "HSE06": [5.468, 5.468, 5.468], "PBEsol": [5.42, 5.42, 5.42]}, "volume_per_atom_Å3": {"r²SCAN": 13.4, "HSE06": 13.62, "PBEsol": 13.27}, "bulk_modulus_GPa": {"r²SCAN": 89, "HSE06": 83, "PBEsol": 86}, "elastic_constants_in_r²SCAN_GPa": {"C11": 172, "C12": 48, "C44": 35}, "band_gap_eV": {"r²SCAN": 8.03, "HSE06": 9.34, "PBEsol": 7.24}, "gap_under_pressure_meV_per_GPa": {"r²SCAN": 67.1, "HSE06": 76.0, "PBEsol": 67.5}}, "lowest_form": {"charge": 2, "net_spin_μB": 2, "structure_in_r²SCAN": {"point_group_within_0.04_Å": "m-3m", "in_words": "One Hf lies between the sites, with 8 F at 2.24 Å and 6 Ca at 2.98 Å. The largest moments, in μB, are 1.23 on Hf.", "nearest_atoms_Å": ["Hf 0.00 0.00 0.00", "F 1.29 -1.29 1.30", "F -1.29 -1.30 -1.30", "F 1.29 1.30 1.30", "F -1.29 1.29 -1.30", "F -1.29 -1.30 1.29", "F 1.30 -1.29 -1.29", "F -1.30 1.29 1.29", "F 1.29 1.30 -1.29", "Ca 2.98 0.01 0.00", "Ca -2.98 -0.01 -0.01", "Ca 0.00 2.98 0.00", "Ca 0.00 0.00 -2.98", "Ca 0.00 0.00 2.98", "Ca 0.00 -2.98 0.00"]}, "Bader_charges_and_volumes_in_r²SCAN": "Hf +1.79 e and 12.3 Å³; the perfect host's Ca +1.69 e and 11.3 Å³; the perfect host's F -0.85 e and 14.4 Å³", "elastic_dipole_eV": {"r²SCAN": [12.8, 12.8, 12.8, 0.0, 0.0, 0.0], "HSE06": [12.2, 12.2, 12.2, 0.0, 0.0, 0.0], "PBEsol": [12.5, 12.5, 12.5, 0.0, 0.0, 0.0]}, "relaxation_volume_Å3": {"r²SCAN": 22.9, "HSE06": 23.5, "PBEsol": 23.2}, "relaxation_volume_with_the_Fermi_level_at_the_conduction_band_Å3": {"r²SCAN": 44.4, "HSE06": 47.9, "PBEsol": 44.9}}, "saddle": {"charge": 2, "net_spin_μB": 2, "structure_in_r²SCAN": {"point_group_within_0.04_Å": "1", "in_words": "One Hf has 7 F at 2.08 to 2.35 Å and 1 Ca at 2.76 Å, and lies 0.94 Å from a site of Ca, which in the perfect crystal has 8 neighbours at a mean 2.35 Å. One F has 2 Ca at 2.20 to 2.34 Å, 1 Hf at 2.35 Å, 1 F at 2.54 Å and 1 Ca at 2.62 Å, and lies 0.89 Å from a site of F, which in the perfect crystal has 4 neighbours at a mean 2.35 Å. One F lies between the sites, with 1 Hf at 2.08 Å, 1 F at 2.47 Å and 1 Ca at 2.55 Å. A site of F, which in the perfect crystal has 4 neighbours at a mean 2.35 Å, is empty, with 2 Ca at 2.54 to 2.65 Å, 1 Ca at 2.98 Å and 1 Hf at 3.13 Å from its middle. A site of F, which in the perfect crystal has 4 neighbours at a mean 2.35 Å, is empty, with 4 Ca at 2.44 to 2.56 Å from its middle. In all, the count of empty sites is 2, and that of guests and atoms off their own sites 5. The host's other largest moves are F by 0.73 Å, F by 0.66 Å, Ca by 0.64 Å and F by 0.53 Å. The largest moments, in μB, are 1.11 on Hf and 0.21 on Ca.", "nearest_atoms_Å": ["F 1.43 -0.81 -0.13", "F 3.29 0.70 0.74", "Hf 1.39 0.80 1.59", "Ca -0.13 0.61 -0.71", "F -2.17 -0.29 -0.48", "F 2.31 2.51 2.31", "F 2.34 -0.84 2.48", "F -1.05 2.54 -0.91", "F -0.50 -0.43 -2.71", "F -0.35 -0.54 1.93", "F -0.33 2.16 1.89", "Ca -1.93 -2.02 0.98", "Ca -2.34 1.11 -2.26", "F 1.54 2.13 -0.34", "Ca 0.92 -2.16 -1.96", "Ca -4.65 0.91 0.91", "Ca -4.66 -1.95 -1.94", "F 4.92 -0.60 -0.58", "Ca 3.61 0.87 -1.78", "Ca 3.61 -1.90 0.87"]}, "Bader_charges_and_volumes_in_r²SCAN": "Hf +1.81 e and 15.9 Å³; F -0.83 e and 13.7 Å³; F -0.81 e and 11.4 Å³", "elastic_dipole_eV": {"r²SCAN": [19.6, 22.1, 15.3, -0.3, 5.6, -2.2], "HSE06": [20.3, 22.1, 15.8, -0.1, 6.0, -1.8], "PBEsol": [20.0, 21.6, 15.5, -0.1, 5.3, -2.0]}, "relaxation_volume_Å3": {"r²SCAN": 34.0, "HSE06": 37.3, "PBEsol": 35.3}, "relaxation_volume_with_the_Fermi_level_at_the_conduction_band_Å3": {"r²SCAN": 55.5, "HSE06": 61.6, "PBEsol": 56.9}}, "hop": {"largest_moves_between_its_ends": "Ca by (-1.1, -0.3, 1.3) Å, F by (0.9, 0.6, 1.0) Å and F by (1.2, 0.2, -0.1) Å", "barrier_eV": {"r²SCAN": 2.82, "HSE06": 2.68, "PBEsol": 2.71}, "migration_dipole_eV": {"r²SCAN": [6.8, 9.3, 2.5, -0.3, 5.6, -2.2], "HSE06": [8.1, 9.9, 3.6, -0.1, 6.0, -1.8], "PBEsol": [7.5, 9.1, 3.0, -0.1, 5.3, -2.0]}, "migration_volume_Å3": {"r²SCAN": 11.2, "HSE06": 13.8, "PBEsol": 12.1}, "slopes_of_the_barrier": {"meV_per_%_of_biaxial_strain": {"(0 0 1)": {"r²SCAN": -147, "HSE06": -161, "PBEsol": -150}, "(0 1 0)": {"r²SCAN": -41, "HSE06": -66, "PBEsol": -53}, "(1 0 0)": {"r²SCAN": -80, "HSE06": -93, "PBEsol": -79}}, "meV_per_%_of_strain_under_uniaxial_stress": {"[1 1 0]": {"r²SCAN": -6, "HSE06": -15, "PBEsol": -10}, "[1 -1 0]": {"r²SCAN": -72, "HSE06": -68, "PBEsol": -68}, "[1 0 -1]": {"r²SCAN": 71, "HSE06": 71, "PBEsol": 65}, "[0 1 1]": {"r²SCAN": -17, "HSE06": -22, "PBEsol": -18}, "[1 0 1]": {"r²SCAN": -93, "HSE06": -106, "PBEsol": -93}, "[0 1 -1]": {"r²SCAN": -25, "HSE06": -26, "PBEsol": -22}}}, "classical_rates_with_an_assumed_prefactor_of_1e13_per_s": {"at_400_°C": {"log10_of_hops_per_s": {"r²SCAN": -8.1, "HSE06": -7.1, "PBEsol": -7.3}, "factor_at_1_GPa_of_pressure": {"r²SCAN": 0.3, "HSE06": 0.23, "PBEsol": 0.27}, "range_of_the_methods_in_decades": 1.0}}}, "agreement_of_the_methods": "Each of the defect's volumes and slopes has 3 methods. Of the 14 that aren't close to zero, they agree on every sign, and their range is a median 11% of the largest size.", "series_in_r²SCAN": {"hydrostatic_pressure": {"volume_change_%": [-1.5, 0.0, 1.5], "pressure_GPa": [1.39, 0.0, -1.29], "lowest_form": {"mean_distance_from_Hf_to_its_8_nearest_F_Å": [2.237, 2.243, 2.248]}, "saddle": {"mean_distance_from_Hf_to_its_5_nearest_F_Å": [2.133, 2.138, 2.144]}, "barrier_eV": [2.91, 2.819, 2.723]}, "biaxial_strain_on_(0 0 1)_unless_another_is_named": {"strain_%": [-2.0, -1.0, 0.0, 1.0, 2.0], "stress_GPa": [-4.1, -1.99, 0.0, 1.87, 3.64], "volume_change_per_unit_strain": 1.44, "lowest_form": {"mean_distance_from_Hf_to_its_8_nearest_F_Å": [2.231, 2.237, 2.243, 2.248, 2.252]}, "saddle": {"plane": ["(0 1 0)", "(0 1 0)", null, "(0 0 1)", "(0 0 1)"], "mean_distance_from_Hf_to_its_5_nearest_F_Å": [2.126, 2.132, 2.138, 2.148, 2.159]}, "barrier_eV": [2.842, 2.845, 2.819, 2.659, 2.472]}, "uniaxial_stress_along_[1 1 0]_unless_another_is_named": {"strain_%": [-1.0, 0.0, 1.0], "stress_GPa": [-1.04, 0.0, 1.02], "volume_change_per_unit_strain": 0.38, "lowest_form": {"mean_distance_from_Hf_to_its_8_nearest_F_Å": [2.241, 2.243, 2.244]}, "saddle": {"direction": ["[1 0 -1]", null, "[1 0 1]"], "mean_distance_from_Hf_to_its_5_nearest_F_Å": [2.135, 2.138, 2.138]}, "barrier_eV": [2.747, 2.819, 2.728]}}, "run_times": ["r²SCAN relaxation and search for lower states of the perfect supercell, in the DFT code (120 atoms): 142 s on 8 vCPUs (AMD EPYC).", "r²SCAN relaxation and search for lower states, in the DFT code (121 atoms): 248 s on 8 vCPUs (AMD EPYC 9755).", "r²SCAN relaxations and searches for lower states under strain of the perfect supercell, in the DFT code, 6 runs (120 atoms): 189 to 493 s each on 8 vCPUs (AMD EPYC, Intel Xeon).", "r²SCAN relaxations and searches for lower states under strain, in the DFT code (121 atoms): 1,462 s on 8 vCPUs (AMD EPYC 9755).", "r²SCAN saddle search and search for lower states, in the DFT code (121 atoms): 1,824 s on 8 vCPUs (Intel Xeon 6975P-C).", "r²SCAN saddle searches and searches for lower states under strain, in the DFT code (121 atoms): 1,697 s on 8 vCPUs (AMD EPYC 9755).", "HSE06 relaxation and search for lower states of the perfect supercell, in the DFT code (120 atoms): 22 s on one H200.", "HSE06 relaxation and search for lower states, in the DFT code (121 atoms): 24 s on one H100.", "HSE06 saddle search and search for lower states, in the DFT code (121 atoms): 33 s on one H100.", "PBEsol relaxation and search for lower states of the perfect supercell, in the DFT code (120 atoms): 75 s on 8 vCPUs (AMD EPYC).", "PBEsol relaxation and search for lower states, in the DFT code (121 atoms): 156 s on 8 vCPUs (AMD EPYC 9755).", "PBEsol saddle search and search for lower states, in the DFT code (121 atoms): 225 s on 8 vCPUs (AMD EPYC 9755)."]}